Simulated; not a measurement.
{"formula": "CuRh2F11", "space_group": "Iba2", "property": "relaxed structure and formation energy", "method": {"name": "r²SCAN+rVV10", "program": "dft", "known_error": "On layered crystals in our tests, it missed measured formation enthalpies by 0.08 eV per atom and volumes by 1.9% on average; but in 131 F-rich crystals, r²SCAN+rVV10, mostly without a U, made every volume smaller than the measured one, by 6% on average. Its competing phases and elements may have used any of our builds. Put on one zero, their energies agreed within 0.13 meV per atom in nine of ten, but about one magnetic run in fifty ended in another state."}, "notes": ["The hull is built from a list of measured and predicted phases of these elements, in the same method. Most of those were relaxed by a learned potential and then loosely by DFT, which in a few left the potential's cell as it was.", "In our tests the cohesive energies of 22 transition metals missed by 0.4 eV per atom on average, and a compound carries its elements' errors in proportion.", "A label such as F1 counts that element's sites, in the structure's order.", "The formation energy is relative to fcc Cu, fcc Rh and F₂ molecules.", "Our list of phases has no other structure of this formula, so none was compared.", "Without a U, the gap in r²SCAN+rVV10 of a compound with moments on an open d shell can be several times too narrow.", "The calculation leaves out spin–orbit coupling, which is strong on Rh, and can change or remove the moments, and with them the order and any gap.", "r²SCAN+rVV10 can choose the wrong magnetic order, or give one to a crystal that really has none."], "caution": "Some of these results are doubtful; see the notes after them.", "structure": {"cell": {"a": 7.317, "b": 10.957, "c": 9.551}, "sites": [["Cu", "4a", 0, 0, 0], ["Rh", "8c", 0.1906, 0.4028, 0.2043], ["F", "4b", 0, 0.5, 0.3014], ["F", "8c", 0.0435, 0.3848, 0.0513], ["F", "8c", 0.1027, 0.2656, 0.2892], ["F", "8c", 0.1246, 0.1769, 0.6035], ["F", "8c", 0.1434, 0.0767, 0.8624], ["F", "8c", 0.1905, 0.0465, 0.13]], "relaxed_in": "r²SCAN+rVV10", "before_relaxation": {"source": "a calculated one from the Alexandria database", "space_group": "Ibam", "cell": {"a": 8.042, "b": 10.321, "c": 10.339}, "sites": [["Cu", "4a", 0, 0, 0.25], ["Rh", "8j", 0.2213, 0.4097, 0], ["F", "4d", 0.5, 0, 0], ["F", "8j", 0.076, 0.821, 0], ["F", "16k", 0.1415, 0.3076, 0.1358], ["F", "16k", 0.1807, 0.0284, 0.1291]]}}, "values": {"formation_energy_eV_per_atom": -1.617, "energy_above_hull_meV_per_atom": 83, "cohesive_energy_eV_per_atom": 3.44, "band_gap_eV": 0.08, "gap_is_direct": true, "least_direct_gap_eV": 0.08, "density_g_per_cm3": 4.15, "volume_Å3_per_atom": 13.67, "magnetic_order": "ferromagnetic", "kind_of_order_is_decided_in_this_method": false, "net_moment_μB_per_formula_unit": 4.0, "dimensions_of_bonding": 2, "is_polar": true, "nearest_neighbours_Å": {"Rh–F": 1.83, "Cu–F": 1.88}, "neighbours": {"Cu": "6 F (2 at 1.88, 2 at 1.94 and 2 at 2.36 Å)", "Rh": "6 F at 1.83 to 1.99 Å [RhF₆ octahedron, angles 82 to 96°]", "F1": "2 Rh at 1.99 Å (124° apart)", "F2 and F3": "1 Rh at 1.83 Å", "F4": "1 Rh at 1.88 Å and 1 Cu at 2.36 Å (Rh–F–Cu 96°)", "F5 and F6": "1 Cu at 1.88 to 1.94 Å and 1 Rh at 1.93 to 1.95 Å (Cu–F–Rh 110 to 160°)"}, "shortest_distances_of_other_pairs_Å": {"Cu–Rh": 3.17, "Rh–Rh": 3.51}, "lowest_mixture_of_other_formulas": [{"formula": "CuRhF6", "space_group": "R-3", "share_of_atoms": 0.571, "formation_energy_eV_per_atom": -1.811, "structure_is_from": "OQMD"}, {"formula": "RhF5", "space_group": "P2_1/c", "share_of_atoms": 0.429, "formation_energy_eV_per_atom": -1.552, "structure_is_from": "the Materials Project"}], "energy_above_that_mixture_meV_per_atom": 83}, "notes_on_the_results": {"notes": ["DFT reaches this structure both by itself and after a learned potential has taken the relaxation's first steps. No distortion of lower symmetry was looked for, except any that an order of spins or orbitals brings, so the crystal may be unstable against one.", "The crystal's relaxation began in space group Ibam with 28 atoms in the primitive cell, and didn't keep that symmetry.", "Through its 6 F, Cu shares edges with 2 Rh, and corners with 2 Rh. Through its 6 F, Rh shares an edge with 1 Cu, and corners with 1 Cu and 1 Rh (Rh–F–Rh 124°).", "The strongest bonds, judged by their lengths, form layers, and the shortest contact between those is F–F at 2.62 Å.", "The magnetic order is undecided, since the lowest states are too close to rank with confidence.", "The band gap is direct, at the zone-boundary point k = (0, 1, 0). Both edges of the gap belong to the minority spin. Here k is in the reciprocal axes of the conventional cell."]}, "run_times": {"relaxation_and_ground_state": ["The learned potential PET-MAD, first guess at the structure, which DFT may not use (28 atoms): 20 s on 4 vCPUs (AMD EPYC).", "r²SCAN+rVV10 single point, 48 runs: from 8 s (28 atoms, 3×3×3 k-mesh, spin-polarised) to 90 s (56 atoms, 48 k-points, spin-polarised, light settings) on 16 vCPUs, summing to 24 min.", "r²SCAN+rVV10 relaxation, 22 runs (spin-polarised): from 17 s (28 atoms, 32 k-points, 5 steps) to 9.2 min (56 atoms, 54 k-points, 21 steps) on 16 vCPUs (AMD EPYC), summing to 37 min.", "r²SCAN+rVV10 single point with band energies, 2 runs (28 atoms, 256 k-points, spin-polarised): 71 s (bands at 12 k-points) and 1.8 min (bands at 129 k-points) on 16 vCPUs (AMD EPYC).", "Together these used 17 vCPU-hours."]}}